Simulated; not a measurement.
{"formula": "K3P6N11", "space_group": "P4_132", "property": "point defect", "of": {"defect": "Ce on K's site", "site_is_one_of": [["K", "4a", 0.375, 0.375, 0.375], ["K", "8c", 0.7506, 0.7506, 0.7506]]}, "method": {"name": "r²SCAN supercell at one k-point, searched from several starting structures in PBEsol, corrected for its size, and set against HSE06's band edges", "program": "VASP 6.6.1, with our DFT code for the band edges and the permittivity, and pydefect 0.10.1 for the correction", "known_error": "Levels of a 4f shell weren't checked against measurement, but in r²SCAN Eu's lay 1.1 and 2.9 eV nearer the valence band, in two crystals, than an empirical model of spectra puts them; formation energies were 0.5 eV off for Schottky and Frenkel pairs, nearly all in halides, and a like calculation of neutral oxygen vacancies was 0.8 eV off."}, "notes": ["Each charge's spin was chosen at a k-point that splits degenerate levels, and in PBEsol unless another came close there, so a higher one may be the true one. Only the nearest neighbours are listed, so longer bonds may be left out.", "The remaining notes are on the crystal's structure and ground state.", "The gap in r²SCAN is typically 20 to 30% too narrow, by our tests."], "caution": "Some of these results are doubtful; see the notes after them.", "structure": {"cell": {"a": 10.409}, "sites": [["K", "4a", 0.375, 0.375, 0.375], ["K", "8c", 0.7506, 0.7506, 0.7506], ["P", "24e", 0.0334, 0.8221, 0.5516], ["N", "8c", 0.2037, 0.2037, 0.2037], ["N", "12d", 0.125, 0.1976, 0.4476], ["N", "24e", 0.0139, 0.3556, 0.2791]], "relaxed_in": "r²SCAN", "starting_structure": "a calculated one from the Materials Project"}, "values": {"stable_charges": null, "transition_levels": null, "formation_energy_with_fermi_level_at_valence_band_top_eV": null, "formation_energy_with_fermi_level_in_mid_gap_eV": null}, "ground_state": {"method": "r²SCAN", "program": "our DFT code", "energy_above_hull_meV_per_atom": 0, "magnetic_order": "none"}, "notes_on_the_results": {"notes": ["Charges from +3 to −3 were calculated, in a supercell of 80 atoms whose images lie 10.4 Å apart. There, at one mean-value k-point, away from Γ, VASP relaxed 35 defect structures with PBEsol, and then, with r²SCAN, the best at each charge that the defect held. A relaxation stops, often at its first step in the second functional, once it is predicted to gain under 4 meV more in the first or 8 meV in the second, and that gain is counted. One that runs out of steps may have up to 50 meV left. The size correction (after Kumagai and Oba) uses a static permittivity of 8.5.", "The band edges are HSE06's, by our DFT code, 5.4 eV apart. Aligned by the mean electrostatic potential, HSE06's valence-band top lies 0.64 eV below r²SCAN's, and its conduction-band bottom 0.17 eV above r²SCAN's, whose gap is 4.58 eV with the supercell's settings. Unless it is said below, a deep level stays put while those edges move, so its depth changes by that edge's shift.", "The defect's levels aren't settled, since at a charge of +1, −1 and −3 a run didn't finish or didn't settle.", "The study goes on without counting those runs of the defect, so none of the numbers below is settled. As the Fermi level rises through the gap, the defect's charge goes from +2 to +1, then −1, then −2. (+2/+1) lies 2.13 eV above the valence-band top and 3.27 eV below the conduction-band bottom. (+1/−1) lies 3.48 eV above the valence-band top and 1.92 eV below the conduction-band bottom. It takes more than one electron at once, but there the charge 0 lies 0.09 eV higher, so near that a negative U isn't shown. (−1/−2) lies 4.61 eV above the valence-band top and 0.78 eV below the conduction-band bottom.", "At a charge of +2, with one unpaired electron and 96% of the atoms' spin on one Ce, it has 5 N at 2.58 to 2.92 Å and 4 P at 2.95 to 3.80 Å, where K had 8 N at 3.09 to 3.28 Å and 6 P at 3.64 Å (of which 2 P are now 4.02 to 4.46 Å away and 4 N are now 3.57 to 4.14 Å away), and lies 1.0 Å off the site. At a charge of +1, with two unpaired electrons and 97% of the atoms' spin on one Ce, it has 6 N at 2.80 to 3.34 Å and 4 P at 3.20 to 3.69 Å, where K had 8 N at 3.09 to 3.28 Å and 6 P at 3.64 Å (of which 2 P are now 3.86 to 4.10 Å away and 3 N are now 3.50 to 3.72 Å away), and lies 0.6 Å off the site. At a charge of −1, with two unpaired electrons and 95% of the atoms' spin on one Ce, it has 6 N at 2.79 to 3.44 Å and 6 P at 2.85 to 3.70 Å, where K had 8 N at 3.09 to 3.28 Å and 6 P at 3.64 Å (of which 1 P is now 3.91 Å away and 2 N are now 3.49 to 3.57 Å away), and lies 0.4 Å off the site, and one P atom has moved 1.2 Å towards the defect's site. At a charge of −2, with three unpaired electrons and 90% of the atoms' spin on one Ce, it has 8 N at 2.87 to 3.46 Å and 7 P at 2.88 to 3.74 Å, where K had 8 N at 3.09 to 3.28 Å and 6 P at 3.64 Å, and lies 0.3 Å off the site, and one P atom has moved 1.2 Å towards the defect's site.", "Formation energy, not settled: 4.19 eV with the Fermi level in mid-gap (−0.63 eV at the valence-band top and 2.28 eV at the conduction-band bottom), with chemical potentials, counted from the elements at 0 K, of −3.53 eV for Ce and −0.93 eV for K, in equilibrium with solid K₃P₇ (structure by analogy), solid K₂P₃ from the Materials Project and solid Ce₂P₃N₇ from OQMD. By these energies the crystal can't form from N₂ at 1000 K and 1 bar (−1.03 eV for N), so the growth that needs the least of that gas is taken, whether or not it is the best. Where the energy is below zero, the defect would form until it had moved the Fermi level.", "At a charge of +2 the defect can capture an electron from the conduction-band bottom, which frees 3.27 eV. Its luminescence isn't settled, since its levels aren't, so these numbers are only for information. The atoms then move, by 5.2 amu^½ Å in mass-weighted distance, and give 0.66 eV to phonons, so the emission peaks at 2.61 eV. Of that relaxation, 0.32 eV is the correction for the cell's size, mostly for the ions' polarisation beyond it. The motion and its forces are only those within the cell. By the forces that set off that motion, the phonons' mean energy is 66 meV, and so the Huang–Rhys factor is 10.0. That makes the band 0.49 eV wide at half its height in the cold, and 0.53 eV at 300 K. The two states' parabolas cross 2.6 eV up, which is the classical barrier to capture without light. Any error in HSE06's gap passes into these energies.", "At a charge of +3, +1, −1 and −3 at least one starting structure didn't settle, or rearranged the whole cell, and is left out. It didn't settle on every site, so a lower one may have been missed. Where Ce has a partly filled d or f shell, its levels are less sure, since r²SCAN misplaces such a shell. Spin–orbit coupling is left out, though it is strong in the f shell of Ce."]}, "run_times": {"this_property": ["Our DFT code, r²SCAN single point (80 atoms, 3×3×3 k-mesh): 14 s on 16 vCPUs (Intel Xeon).", "Our DFT code, HSE06 single point (80 atoms, 4 k-points): 1.7 min on 32 vCPUs (Intel Xeon).", "Our DFT code, r²SCAN single point with band energies (80 atoms, 3×3×3 k-mesh, bands at 4 k-points): 13 s on 16 vCPUs (AMD EPYC).", "Our DFT code, r²SCAN DFPT Γ-point phonons, permittivity and Born charges with their ground state (80 atoms, 3×3×3 k-mesh, further k-points of its own for the field's response): 4.7 min on 16 vCPUs (AMD EPYC).", "pydefect, finite-size charge corrections, 26 runs: 1 to 3 s each on 4 vCPUs, summing to 58 s.", "Its runs, timed or not, include those on the perfect crystal, and any on an element, but not those behind its hull of competing phases."]}}